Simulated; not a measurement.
{"formula": "YAl3C3", "space_group": "P6_3/mmc", "property": "Seebeck coefficient against doping and temperature", "of": {"carriers": "electrons"}, "method": {"name": "Boltzmann equation at a constant relaxation time, on HSE06's bands with spin–orbit coupling, as our own script fitted them to its levels and r²SCAN's", "program": "The DFT code and BoltzTraP2 26.3.1", "known_error": "In our tests on 16 doped crystals with gaps under 1 eV in r²SCAN, it missed 66 measured coefficients by 20 μV/K in the median, and nine in ten by under 70. Our checks add no k-points between the lines that a note describes, so a value can occasionally be off by several times what they show, above all where many bands cross near an edge, as in a supercell."}, "notes": ["Each mass is that of one parabolic band with as many electrons and the same conductivity or Seebeck coefficient. Those are of the electrons alone, and count the undoped crystal's own among them.", "The values without an axis are for grains of all orientations side by side.", "While one sign of carrier conducts, the coefficient depends on how the relaxation time changes with energy, and not on its length. The second set of values has scattering in proportion to the density of states, which in doped crystals missed measurements by more, nearly always falling short, and sometimes had the wrong sign.", "The highest power factor is sought among the dopings of 10¹⁷ to 10²¹ per cm³ that give the coefficient the carriers' own sign, and leave the Fermi level within 0.5 eV of the gap.", "Doping only moves the Fermi level in the static crystal's bands, which is crude at 10²¹ per cm³. Phonon drag and polarons are left out, and whether the crystal can be so doped or so heated isn't calculated.", "The remaining notes are on the crystal's structure and ground state.", "In an intermetallic compound, boride, carbide or silicide of a transition metal, the gap in r²SCAN can be too wide as well as too narrow."], "caution": "Some of these results are doubtful; see the notes after them.", "structure": {"cell": {"a": 3.421, "c": 17.275}, "sites": [["Y", "2a", 0, 0, 0], ["Al", "2c", "1/3", "2/3", 0.25], ["Al", "4f", "1/3", "2/3", 0.6342], ["C", "2d", "1/3", "2/3", 0.75], ["C", "4f", "1/3", "2/3", 0.0935]], "relaxed_in": "r²SCAN", "starting_structure": "a calculated one from the Materials Project"}, "values": {"net_doping_per_cm3": [1e+18, 1e+19, 1e+20, 1e+21], "seebeck_coefficient_microvolt_per_K": {"300 K": [-471, -276, -109, -31], "600 K": [-546, -368, -182, -59], "900 K": [-228, -400, -233, -84]}, "seebeck_coefficient_with_scattering_by_density_of_states_microvolt_per_K": {"300 K": [-423, -230, -74, -10], "600 K": [-478, -314, -134, -29], "900 K": [-66, -327, -177, -49]}, "seebeck_coefficient_by_axis_microvolt_per_K": {"a": {"300 K": [-472, -277, -110, -34], "600 K": [-560, -370, -185, -64], "900 K": [-403, -417, -238, -90]}, "c": {"300 K": [-467, -273, -106, -7], "600 K": [-487, -358, -171, -22], "900 K": [140, -318, -209, -38]}}, "conductivity_over_relaxation_time_1e18_per_ohm_m_s": {"300 K": [0.087, 0.87, 8.4, 69], "600 K": [0.085, 0.83, 8.1, 68], "900 K": [0.26, 0.83, 7.7, 66]}, "conductivity_over_relaxation_time_by_axis_1e18_per_ohm_m_s": {"a": {"300 K": [0.11, 1.1, 10, 91], "600 K": [0.1, 1.0, 10, 90], "900 K": [0.26, 1.0, 9.7, 89]}, "c": {"300 K": [0.049, 0.49, 4.6, 26], "600 K": [0.048, 0.44, 4.2, 24], "900 K": [0.25, 0.44, 3.8, 22]}}, "undoped_seebeck_coefficient_microvolt_per_K": {"300 K": -99, "600 K": -102, "900 K": -108}, "undoped_seebeck_coefficient_with_scattering_by_density_of_states_microvolt_per_K": {"300 K": 319, "600 K": 125, "900 K": 46}, "undoped_seebeck_coefficient_by_axis_microvolt_per_K": {"a": {"300 K": -738, "600 K": -448, "900 K": -336}, "c": {"300 K": 656, "600 K": 352, "900 K": 243}}, "undoped_conductivity_over_relaxation_time_1e18_per_ohm_m_s": {"300 K": 2.1e-05, "600 K": 0.019, "900 K": 0.24}, "undoped_conductivity_over_relaxation_time_by_axis_1e18_per_ohm_m_s": {"a": {"300 K": 1.7e-05, "600 K": 0.016, "900 K": 0.22}, "c": {"300 K": 2.8e-05, "600 K": 0.024, "900 K": 0.28}}, "undoped_carriers_of_each_sign_per_cm3": {"300 K": 120000000000000.0, "600 K": 1.2e+17, "900 K": 1.7e+18}, "fermi_level_above_the_conduction_band_bottom_eV": {"300 K": [-0.08, -0.01, 0.08, 0.37], "600 K": [-0.21, -0.09, 0.06, 0.36], "900 K": [-0.3, -0.18, 0.01, 0.34]}, "conductivity_mass_in_electron_masses": {"300 K": [0.32, 0.32, 0.34, 0.41], "600 K": [0.34, 0.34, 0.35, 0.41], "900 K": [0.36, 0.36, 0.36, 0.42]}, "seebeck_mass_in_electron_masses": {"300 K": [0.84, 0.84, 0.86, 1.0], "600 K": [0.87, 0.87, 0.89, 1.0], "900 K": [0.9, 0.9, 0.91, 0.98]}, "highest_power_factor_over_relaxation_time_1e10_W_per_m_K2_s": {"300 K": 10, "600 K": 29, "900 K": 53}, "doping_at_that_power_factor_per_cm3": {"300 K": 7e+19, "600 K": 2e+20, "900 K": 4e+20}, "seebeck_coefficient_at_that_power_factor_microvolt_per_K": {"300 K": -128, "600 K": -126, "900 K": -133}, "gap_of_these_bands_eV": 0.6}, "ground_state": {"method": "r²SCAN", "program": "dft", "energy_above_hull_meV_per_atom": 0, "magnetic_order": "none"}, "notes_on_the_results": {"notes": ["The bands are r²SCAN's, corrected by a fit to HSE06's own levels at 44 k-points. Near the edges the fit misses a point that is left out of it by about 1 meV, on average.", "The bands have a gap of 0.60 eV, against a gap of 0.22 eV in r²SCAN with spin–orbit coupling.", "The sums count the calculated bands' states within 1.2 eV of the band edges, with BoltzTraP2's limit on the Fermi function's argument (fd._FD_XMAX) set to 60. For the second set, our script finds the mean squared velocity at each energy in bins of 0.005 meV, on up to eight randomly shifted k-meshes.", "BoltzTraP2 interpolated the bands from 212 k-points that symmetry leaves distinct, and misses further points near the edges by about 1 meV. The crystal's lattice planes lie up to 17.3 Å apart, so each k-point near a band edge was put on a line of 12 across the zone, at right angles to those planes. As a check, the sums were repeated with lines of half as many, and with a Fourier series that is smoother from one line to the next, each time with other random shifts. That changes the given tables of Seebeck coefficients and conductivities by 5% or less, with a coefficient's size taken as at least 86 μV/K and at most 500.", "The undoped crystal's own electrons and holes change the coefficient by 10 μV/K or more up to 10¹⁸ per cm³ at 600 K and up to 10¹⁹ at 900 K, and the second set's often at heavier doping and lower temperature too. Those values hang on the gap, and on giving electrons and holes the same relaxation time.", "The undoped values hang on the gap, and the coefficient above all on the assumption that electrons and holes have the same relaxation time. At 300, 600 and 900 K the two sets disagree even in its sign, so the bands alone don't settle it. At 300 K they hold only for a perfect crystal, since a real one's defects can outnumber so few carriers."]}, "run_times": {"this_property": ["r²SCAN+SOC single point with band energies, 5 runs (14 atoms, 162 k-points): from 7 s (bands at 14 k-points) to 20 s (bands at 114 k-points) on 16 vCPUs, summing to 64 s.", "Gaussian-process model of a hybrid's correction to the bands, 3 runs: 1 s each on 4 vCPUs (Intel Xeon), summing to 3 s.", "HSE06+SOC single point with band energies, 2 runs (14 atoms, 72 k-points, light settings): 80 s (bands at 12 k-points) and 1.7 min (bands at 18 k-points) on 16 vCPUs (AMD EPYC).", "BoltzTraP2, band interpolation and Boltzmann transport, 3 runs (14 atoms, 8 bands): from 24 s (167 irreducible k-points) to 34 s (212 irreducible k-points) on 4 vCPUs (AMD EPYC), summing to 86 s.", "Together these used 71 vCPU-minutes."]}}